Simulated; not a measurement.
{"material": "ZrO2 with Bi on 12.5% of the cation sites and compensating vacancies on 3.12% of the O sites, stress-free", "wanted": "its permittivity, stiffness and piezoelectric constants", "series": ["ZrO2 with 4 X on cation sites and 2 anion vacancies, in a cell of 32 formula units, stress-free: the element X changes", "Fluorite oxides with 4 Bi on cation sites and 2 anion vacancies, in a cell of 32 formula units, stress-free: the host changes", "ZrO2 with 2n Bi on cation sites and n anion vacancies, in a cell of 32 formula units, stress-free: the number n changes"], "method": "Plane-wave PAW DFT in our DFT code, at 0 K, in a neutral periodic cell of 32 formula units, Zr28Bi4O62, with a smooth cutoff centred at 570 eV (510 in HSE06). Structures were searched with the learned potential PET-MAD, and relaxed on the forces of r²SCAN+rVV10. The cations are in one fixed quasi-random arrangement. Vacancies and guest anions are on the lowest sites that a search of each stress-free phase found. The search for the tetragonal phase leans against forms in which Hf and Zr lose their eighth bond, so such a form can lie lower. The cell's edges are relaxed and its angles held, but for the monoclinic one. Values in r²SCAN, PBEsol, LDA and HSE06 are each relaxed again in that functional, on its own lattice. Gaps are between the last filled and the first empty level on four k-points that include Γ, after a search for lower electronic states. Optical permittivities and Born charges are by perturbation theory, on k-points that our DFT code refines. The ions' harmonic response, the stiffness and the Berry phases are by finite differences on the k-point (¼, ¼, ¼), and in HSE06 on those four points.", "definitions": "Permittivities are relative and at fixed strain, stiffnesses are at fixed field, and piezoelectric constants are the proper ones. All are those of one domain, with no part from moving walls, hopping defects or a change of phase. Axes 1, 2 and 3 are x, y and z, which lie along or near each cell's a, b and c. In the polar phase a is the long axis, and c points along the polarisation as counted from the fluorite structure. The tetragonal phase has a cell like the fluorite's, and its fourfold axis is that of its largest shift, which is usually a. d33f is along c, with the plane across it clamped. A mean is a third of the trace. The effective polar frequency is that at which one vibration with all the Born charges' strength would give the ions' part of the permittivity. The shifts are means along axis 3, for a field or a strain along it, and linearity is tested only there. Coordinations are Hoppe's effective ones.", "known_errors": ["Mean errors of r²SCAN+rVV10 against measurements at room temperature, with marks that were set beforehand: monoclinic and polar fluorites' static permittivity, 17% on 4 values (mark 25%); bulk yttria-stabilised zirconia's static permittivity, 21% on 4 values (mark 20%) and 44% on 1 change with doping, which misses; doped tetragonal and cubic films' static permittivity, 41% on 6 values (mark 25%), which misses; yttria-stabilised zirconia's optical permittivity, 9% on 1 value (mark 10%).", "For HfO2 and its alloys alone, the sizes were off by these amounts: static permittivity −31 to +145% (8 values).", "For ZrO2 and its alloys alone, the sizes were off by these amounts: static permittivity −11 to +27% (6 values); optical permittivity +9% (1 value).", "Laboratories differ by up to about half on these permittivities. Stiffnesses, piezoelectric constants, strained films and uncompensated vacancies weren't checked against measurements.", "Against denser k-meshes, in one or two doped cells, the semilocal permittivities, stiffnesses and e33 moved by 0.2% at most, and the shears' e by under 2%, but the one k-point splits tetragonal HfO2's two equal principal values by up to 6%.", "In 16 polar cells VASP, along our DFT code's patterns of shifts, differed on average by 2.9% in the ions' part of ε33, 3.7% in e33 and 0.6% in C33.", "In 3 doped hafnias, the standard deviation between two or three quasi-random arrangements was 0 to 2% in the monoclinic phase's mean static permittivity, 1 to 5% in the polar one's, 18 to 39% in the tetragonal one's and 7 to 43% in e33.", "In 5 doped zirconias, the standard deviation between two or three quasi-random arrangements was 0 to 1% in the monoclinic phase's mean static permittivity, 1 to 10% in the polar one's, 2 to 7% in the tetragonal one's and 3 to 32% in e33."], "doubts": ["Some of these results are doubtful; see the notes after them."], "phases": {"polar orthorhombic (Pca2₁)": {"mean_static_permittivity": {"r²SCAN+rVV10": 28.3, "r²SCAN": 29.3, "PBEsol": 29.8, "LDA": 27.6, "HSE06": 28.4}, "static_permittivity_11_22_33": {"r²SCAN+rVV10": [23.5, 28.9, 32.6], "r²SCAN": [24.0, 30.1, 33.8], "PBEsol": [25.0, 30.8, 33.7], "LDA": [23.4, 28.3, 30.9], "HSE06": [23.6, 29.1, 32.6]}, "mean_optical_permittivity": {"r²SCAN+rVV10": 5.21, "r²SCAN": 5.17, "PBEsol": 5.7, "LDA": 5.7, "HSE06": 4.8}, "e33_C_per_m2": {"r²SCAN+rVV10": -1.85, "r²SCAN": -1.64, "PBEsol": -1.79, "LDA": -1.76, "HSE06": -1.54}, "e31_C_per_m2": {"r²SCAN+rVV10": -1.84, "r²SCAN": -2.01, "PBEsol": -1.81, "LDA": -1.16, "HSE06": -2.17}, "e32_C_per_m2": {"r²SCAN+rVV10": -2.09, "r²SCAN": -1.98, "PBEsol": -2.08, "LDA": -1.78, "HSE06": -1.83}, "e15_C_per_m2": {"r²SCAN+rVV10": -0.48, "r²SCAN": -0.46, "PBEsol": -0.51, "LDA": -0.25, "HSE06": -0.46}, "e24_C_per_m2": {"r²SCAN+rVV10": 0.69, "r²SCAN": 0.68, "PBEsol": 0.73, "LDA": 0.77, "HSE06": 0.56}, "d33_pm_per_V": {"r²SCAN+rVV10": -3.9, "r²SCAN": -2.8, "PBEsol": -4.1, "LDA": -4.0, "HSE06": -2.3}, "d31_pm_per_V": {"r²SCAN+rVV10": -4.3, "r²SCAN": -5.8, "PBEsol": -4.8, "LDA": -0.7, "HSE06": -7.3}, "d32_pm_per_V": {"r²SCAN+rVV10": -4.9, "r²SCAN": -4.1, "PBEsol": -5.9, "LDA": -4.0, "HSE06": -2.8}, "d15_pm_per_V": {"r²SCAN+rVV10": -11.4, "r²SCAN": -11.2, "PBEsol": -15.0, "LDA": -4.0, "HSE06": -10.4}, "d24_pm_per_V": {"r²SCAN+rVV10": 9.3, "r²SCAN": 9.4, "PBEsol": 10.7, "LDA": 10.4, "HSE06": 7.6}, "d33f_pm_per_V": {"r²SCAN+rVV10": -6.66, "r²SCAN": -5.62, "PBEsol": -7.3, "LDA": -5.7, "HSE06": -4.91}, "C11_C22_C33_GPa": {"r²SCAN+rVV10": [281, 312, 314], "r²SCAN": [257, 312, 316], "PBEsol": [272, 298, 301], "LDA": [318, 325, 321], "HSE06": [240, 324, 324]}, "C23_C13_C12_GPa": {"r²SCAN+rVV10": [108, 89, 114], "r²SCAN": [109, 80, 107], "PBEsol": [103, 88, 110], "LDA": [119, 115, 138], "HSE06": [112, 71, 104]}, "C44_C55_C66_GPa": {"r²SCAN+rVV10": [75, 45, 94], "r²SCAN": [73, 42, 88], "PBEsol": [70, 38, 89], "LDA": [74, 61, 98], "HSE06": [75, 45, 88]}, "Hill_bulk_and_shear_moduli_GPa": {"r²SCAN+rVV10": [166, 78], "r²SCAN": [161, 76], "PBEsol": [158, 72], "LDA": [189, 84], "HSE06": [159, 78]}, "gap_eV": {"r²SCAN+rVV10": 2.85, "r²SCAN": 2.95, "PBEsol": 2.47, "LDA": 2.38, "HSE06": 3.74}, "lattice_constants_A": {"r²SCAN+rVV10": [5.347, 5.113, 5.136], "r²SCAN": [5.369, 5.126, 5.153], "PBEsol": [5.332, 5.104, 5.127], "LDA": [5.281, 5.067, 5.085], "HSE06": [5.359, 5.111, 5.14]}, "what_explains_them_in_r²SCAN+rVV10": {"volume_per_cation_site_A3": 35.1, "density_g_per_cm3": 6.478, "by_element": {"Bi": {"coordination": 5.6, "bond_A": 2.287, "bader_charge_e": 1.97, "mean_born_charge_e": 4.58, "shift_against_O_pm_per_MV_per_cm": 1.21, "shift_against_O_pm_per_percent_of_strain": -1.67}, "Zr": {"coordination": 6.4, "bond_A": 2.136, "bader_charge_e": 2.68, "mean_born_charge_e": 5.4, "shift_against_O_pm_per_MV_per_cm": 1.2, "shift_against_O_pm_per_percent_of_strain": -1.36}, "O": {"coordination": 3.2, "bond_A": 2.146, "bader_charge_e": -1.34, "mean_born_charge_e": -2.73}}, "largest_shear_stress_that_the_held_shape_leaves_GPa": 0.6, "anions'_mean_polar_shift_A": 0.248, "vacancies'_and_guest_anions'_sites": [{"what": "anion vacancy", "bonded_sites": ["Bi", "Zr", "Zr"], "nearest_dopant_A": 2.1, "nearest_vacancy_A": 5.4}, {"what": "anion vacancy", "bonded_sites": ["Bi", "Bi", "Zr", "Zr"], "nearest_dopant_A": 2.1, "nearest_vacancy_A": 5.4}], "effective_polar_frequency_per_cm": 279, "ions'_part_of_the_permittivity_33": {"linear": 27.4, "between fields of ±1 MV/cm": 27.6}, "with_the_ions_clamped": {"e33_C_per_m2": 0.64, "C33_GPa": 390}, "ions'_part_of_e33_C_per_m2": {"linear": -2.48, "between strains of ±0.5%": -2.48}}}, "tetragonal (P4₂/nmc)": {"mean_static_permittivity": {"r²SCAN+rVV10": 41.8, "r²SCAN": 46.9, "PBEsol": 44.6, "LDA": 37.1, "HSE06": 46.5}, "static_permittivity's_principal_values": {"r²SCAN+rVV10": [24.3, 42.3, 58.8], "r²SCAN": [24.3, 46.6, 69.8], "PBEsol": [26.3, 44.2, 63.4], "LDA": [26.0, 38.5, 46.8], "HSE06": [24.6, 45.3, 69.6]}, "mean_optical_permittivity": {"r²SCAN+rVV10": 5.28, "r²SCAN": 5.24, "PBEsol": 5.79, "LDA": 5.8, "HSE06": 4.89}, "Hill_bulk_and_shear_moduli_GPa": {"r²SCAN+rVV10": [182, 66]}, "gap_eV": {"r²SCAN+rVV10": 3.58, "r²SCAN": 3.63, "PBEsol": 3.16, "LDA": 3.16, "HSE06": 4.44}, "lattice_constants_A": {"r²SCAN+rVV10": [5.243, 5.136, 5.124], "r²SCAN": [5.269, 5.147, 5.136], "PBEsol": [5.221, 5.126, 5.114], "LDA": [5.16, 5.088, 5.076], "HSE06": [5.249, 5.131, 5.121]}, "share_of_Hf_and_Zr_with_eight_bonds_of_those_that_vacancies_allow": {"r²SCAN+rVV10": 0.76, "r²SCAN": 0.71, "PBEsol": 0.76, "LDA": 0.76, "HSE06": 0.71}, "what_explains_them_in_r²SCAN+rVV10": {"volume_per_cation_site_A3": 34.49, "density_g_per_cm3": 6.593, "by_element": {"Bi": {"coordination": 5.8, "bond_A": 2.298, "bader_charge_e": 1.98, "mean_born_charge_e": 4.61, "shift_against_O_pm_per_MV_per_cm": 1.41}, "Zr": {"coordination": 6.6, "bond_A": 2.151, "bader_charge_e": 2.69, "mean_born_charge_e": 5.47, "shift_against_O_pm_per_MV_per_cm": 2.07}, "O": {"coordination": 3.3, "bond_A": 2.161, "bader_charge_e": -1.34, "mean_born_charge_e": -2.77}}, "largest_shear_stress_that_the_held_shape_leaves_GPa": 1.0, "anions'_mean_tetragonal_shift_along_a_b_c_A": [0.27, 0.05, 0.02], "vacancies'_and_guest_anions'_sites": [{"what": "anion vacancy", "bonded_sites": ["Bi", "Zr", "Zr", "Zr"], "nearest_dopant_A": 2.1, "nearest_vacancy_A": 6.5}, {"what": "anion vacancy", "bonded_sites": ["Bi", "Bi", "Zr", "Zr"], "nearest_dopant_A": 2.1, "nearest_vacancy_A": 6.5}], "effective_polar_frequency_per_cm": 224, "ions'_part_of_the_permittivity_33": {"linear": 47.9, "between fields of ±1 MV/cm": 47.9}}}, "monoclinic (P2₁/c)": {"mean_static_permittivity": {"r²SCAN+rVV10": 22.2, "r²SCAN": 22.5, "PBEsol": 22.5, "LDA": 21.5, "HSE06": 21.7}, "static_permittivity's_principal_values": {"r²SCAN+rVV10": [18.4, 22.8, 25.5], "r²SCAN": [18.7, 22.9, 25.8], "PBEsol": [19.0, 22.8, 25.6], "LDA": [18.2, 21.9, 24.2], "HSE06": [18.3, 22.0, 24.9]}, "mean_optical_permittivity": {"r²SCAN+rVV10": 5.0, "r²SCAN": 4.97, "PBEsol": 5.44, "LDA": 5.44, "HSE06": 4.62}, "Hill_bulk_and_shear_moduli_GPa": {"r²SCAN+rVV10": [158, 76]}, "gap_eV": {"r²SCAN+rVV10": 2.88, "r²SCAN": 2.93, "PBEsol": 2.47, "LDA": 2.43, "HSE06": 3.69}, "lattice_constants_A": {"r²SCAN+rVV10": [5.422, 5.223, 5.196], "r²SCAN": [5.438, 5.241, 5.214], "PBEsol": [5.407, 5.219, 5.204], "LDA": [5.361, 5.178, 5.16], "HSE06": [5.42, 5.233, 5.2]}, "what_explains_them_in_r²SCAN+rVV10": {"angles_deg": [90.0, 90.0, 98.6], "volume_per_cation_site_A3": 36.37, "density_g_per_cm3": 6.252, "by_element": {"Bi": {"coordination": 5.2, "bond_A": 2.259, "bader_charge_e": 1.97, "mean_born_charge_e": 4.45, "shift_against_O_pm_per_MV_per_cm": 0.82}, "Zr": {"coordination": 6.4, "bond_A": 2.133, "bader_charge_e": 2.68, "mean_born_charge_e": 5.34, "shift_against_O_pm_per_MV_per_cm": 0.69}, "O": {"coordination": 3.3, "bond_A": 2.145, "bader_charge_e": -1.34, "mean_born_charge_e": -2.7}}, "largest_shear_stress_that_the_held_shape_leaves_GPa": 1.0, "vacancies'_and_guest_anions'_sites": [{"what": "anion vacancy", "bonded_sites": ["Bi", "Bi", "Zr", "Zr"], "nearest_dopant_A": 2.2, "nearest_vacancy_A": 2.7}, {"what": "anion vacancy", "bonded_sites": ["Bi", "Bi", "Zr", "Zr"], "nearest_dopant_A": 2.2, "nearest_vacancy_A": 2.7}], "effective_polar_frequency_per_cm": 317, "ions'_part_of_the_permittivity_33": {"linear": 17.6, "between fields of ±1 MV/cm": 17.6}}}}, "changes": {"from": "ZrO2, stress-free", "the polar phase's mean static permittivity": {"r²SCAN+rVV10": 3.3, "r²SCAN": 3.5, "PBEsol": 3.4, "LDA": 3.1, "HSE06": 3.6, "methods_agree_on_the_sign": "yes"}, "the polar phase's e33, in C/m²": {"r²SCAN+rVV10": -0.19, "r²SCAN": -0.16, "PBEsol": -0.23, "LDA": 0.02, "HSE06": -0.13, "methods_agree_on_the_sign": "no"}, "the polar phase's d33 with its plane clamped, in pm/V": {"r²SCAN+rVV10": -2.23, "r²SCAN": -1.72, "PBEsol": -3.01, "LDA": -0.94, "HSE06": -1.35, "methods_agree_on_the_sign": "yes"}, "the tetragonal phase's mean static permittivity": {"r²SCAN+rVV10": -6.9, "r²SCAN": -9.9, "PBEsol": -6.9, "LDA": -3.1, "HSE06": -5.8, "methods_agree_on_the_sign": "yes"}, "the monoclinic phase's mean static permittivity": {"r²SCAN+rVV10": 2.4, "r²SCAN": 2.4, "PBEsol": 1.9, "LDA": 2.0, "HSE06": 2.5, "methods_agree_on_the_sign": "yes"}}, "r²SCAN+rVV10_structure_of_the_polar_phase": {"cell_A": [[10.694, 0.0, 0.0], [0.0, 10.225, 0.0], [0.0, 0.0, 10.273]], "fractional_positions": {"Bi": "0.9890 0.9962 0.9949; 0.7646 0.4971 0.7473; 0.4836 0.4955 0.4917; 0.5123 0.2539 0.2566", "Zr": "0.9863 0.9869 0.5066; 0.0204 0.7515 0.7474; 0.0203 0.7593 0.2487; 0.9919 0.4895 0.9987; 0.9806 0.4943 0.4973; 0.0172 0.2583 0.7522; 0.0106 0.2483 0.2434; 0.7636 0.9831 0.7546; 0.7657 0.9924 0.2596; 0.7386 0.7682 0.0173; 0.7339 0.7619 0.5026; 0.7738 0.5085 0.2367; 0.7340 0.2595 0.0049; 0.7420 0.2417 0.5116; 0.4850 0.9932 0.9976; 0.4834 0.9929 0.4995; 0.4989 0.7630 0.7439; 0.5142 0.7612 0.2469; 0.4869 0.4904 0.0054; 0.5127 0.2555 0.7517; 0.2617 0.9944 0.7480; 0.2654 0.9888 0.2497; 0.2392 0.7566 0.9950; 0.2325 0.7584 0.4989; 0.2681 0.4849 0.7494; 0.2587 0.4985 0.2405; 0.2394 0.2601 0.0029; 0.2256 0.2560 0.4991", "O": "0.8539 0.8373 0.8700; 0.8875 0.8520 0.6280; 0.8650 0.8605 0.3823; 0.8728 0.8444 0.1403; 0.9522 0.5854 0.8194; 0.8244 0.5988 0.5641; 0.9352 0.5948 0.3162; 0.8224 0.5928 0.0545; 0.8689 0.3462 0.8798; 0.8904 0.3579 0.6257; 0.8160 0.3777 0.3817; 0.8909 0.3652 0.1296; 0.9282 0.0896 0.8100; 0.8196 0.0822 0.5818; 0.9292 0.0975 0.3384; 0.8172 0.1067 0.0978; 0.6126 0.8615 0.8774; 0.6324 0.8954 0.6283; 0.6126 0.8861 0.3788; 0.6343 0.9017 0.1286; 0.5843 0.6580 0.5979; 0.6763 0.6519 0.3303; 0.5792 0.6565 0.0728; 0.6042 0.3746 0.8878; 0.6446 0.3679 0.6322; 0.6421 0.3999 0.1311; 0.6770 0.1373 0.8410; 0.5663 0.1519 0.5752; 0.6832 0.1477 0.3432; 0.5659 0.1571 0.0788; 0.3621 0.8611 0.8715; 0.3820 0.8602 0.6209; 0.3619 0.8481 0.3717; 0.3919 0.8553 0.1181; 0.4521 0.5916 0.8277; 0.3292 0.6001 0.5795; 0.4294 0.5938 0.2991; 0.3205 0.5917 0.0637; 0.3641 0.3589 0.8747; 0.3817 0.3487 0.6289; 0.3272 0.3753 0.3788; 0.3797 0.3581 0.1215; 0.4311 0.0885 0.8213; 0.3151 0.0912 0.5694; 0.4304 0.0746 0.3211; 0.3202 0.0886 0.0713; 0.1220 0.8824 0.8658; 0.1361 0.8909 0.6215; 0.1133 0.8917 0.3754; 0.1479 0.8786 0.1305; 0.1943 0.6537 0.8180; 0.0726 0.6544 0.5713; 0.1781 0.6524 0.3307; 0.0724 0.6550 0.0738; 0.1195 0.3892 0.8754; 0.1366 0.3942 0.6251; 0.0823 0.3752 0.3772; 0.1364 0.3956 0.1241; 0.1803 0.1539 0.8270; 0.0661 0.1547 0.5787; 0.1819 0.1525 0.3211; 0.0777 0.1690 0.0752"}}, "notes_on_the_results": {"doubts": ["The polar phase's softest strain has a modulus of 43 GPa in r²SCAN+rVV10, 41 GPa in r²SCAN, 35 GPa in PBEsol, 61 GPa in LDA and 44 GPa in HSE06, so the constants d that involve it are uncertain.", "In every method the tetragonal cell has distorted with the cell's own period, and only 71 to 76% of the Hf and Zr that could have eight bonds keep them. That can halve its permittivity.", "In r²SCAN+rVV10 the monoclinic cell lies 26% of the way from the pure phase to the tetragonal phase, so its permittivity can be far from an undistorted one's."]}, "run_times": ["one phase's search with PET-MAD, and its r²SCAN+rVV10 relaxations in our DFT code, 6 runs (94 atoms): 925 to 3,650 s each on 8 vCPUs (AMD EPYC).", "r²SCAN+rVV10 relaxations and responses to fields and strains, for 3 phases, in our DFT code (94 atoms): 3,793 s on 16 vCPUs (AMD EPYC).", "the phases relaxed again in r²SCAN, in our DFT code, with steps from PET-MAD (94 atoms): 264 s on 8 vCPUs (AMD EPYC).", "r²SCAN relaxations and responses to fields and strains, for 3 phases, in our DFT code (94 atoms): 1,702 s on 16 vCPUs (AMD EPYC).", "the phases relaxed again in PBEsol, in our DFT code, with steps from PET-MAD (94 atoms): 123 s on 8 vCPUs (AMD EPYC).", "PBEsol relaxations and responses to fields and strains, for 3 phases, in our DFT code (94 atoms): 1,091 s on 16 vCPUs (AMD EPYC).", "the phases relaxed again in LDA, in our DFT code, with steps from PET-MAD (94 atoms): 135 s on 8 vCPUs (AMD EPYC).", "LDA relaxations and responses to fields and strains, for 3 phases, in our DFT code (94 atoms): 921 s on 16 vCPUs (AMD EPYC).", "HSE06 relaxations and responses to fields and strains, for 3 phases, in our DFT code (94 atoms): 392 s on one H200."]}